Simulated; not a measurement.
{"formula": "Sr8Rh3IrO16", "space_group": "I-4", "property": "Mössbauer parameters", "of": {"nucleus": "193Ir"}, "method": {"name": "r²SCAN", "program": "dft", "known_error": "These runs use the DFT code's usual PAW data, as the ground state did."}, "notes": ["The hyperfine field rests on the calculated magnetic order, leaves out its orbital and dipolar parts, which can be as large, and isn't given as a value. It has hardly been tested at this nucleus, and may be several times off.", "Spin–orbit coupling is left out, which can move the gradients at and beside Ir. In our tests it moved some heavy elements' by next to nothing, and Bi's in Bi₂Se₃ by over half.", "The gradients are those of the magnetic state, whose order, uneven filling of the orbitals or slight distortion can give a site a gradient or an asymmetry that the structure's symmetry forbids.", "The gradient at Ir depends on how its open d shell is filled, which spin–orbit coupling, left out here, can change. In our tests on four salts of Fe with nearly degenerate d orbitals, the splittings were mostly 1.6 to 3 times too large.", "The remaining notes are on the crystal's structure and ground state.", "Without a U, r²SCAN can turn an insulating oxide or halide with moments into a metal.", "The magnetic orders were compared without spin–orbit coupling, which is strong on Rh and Ir, and can change which is lowest.", "r²SCAN can give a metal moments that are too large, or that the real one lacks, and can choose the wrong order."], "caution": "The crystal's structure or ground state is in some doubt; see the notes after the results.", "values": {"sites": {"Ir": {"isomer_shift_mm_per_s": -0.38, "quadrupole_splitting_mm_per_s": 2.82, "Vzz_1e21_V_per_m2": 18.3, "asymmetry": 0, "Vzz_axis": "along c (towards a neighbouring O)", "contact_hyperfine_field_T": null}}}, "structure": {"cell": {"a": 5.459, "c": 25.865}, "sites": [["Sr", "4e", 0, 0, 0.1746], ["Sr", "4e", 0, 0, 0.3254], ["Sr", "4f", 0, 0.5, 0.0735], ["Sr", "4f", 0, 0.5, 0.5727], ["Rh", "2a", 0, 0, 0], ["Rh", "2b", 0, 0, 0.5], ["Rh", "2c", 0, 0.5, 0.25], ["Ir", "2d", 0, 0.5, 0.75], ["O", "4e", 0, 0, 0.0799], ["O", "4e", 0, 0, 0.4201], ["O", "4f", 0, 0.5, 0.1695], ["O", "4f", 0, 0.5, 0.6718], ["O", "8g", 0.1926, 0.1981, 0.75], ["O", "8g", 0.201, 0.299, 0]], "relaxed_in": "r²SCAN", "starting_structure": "a guess, made by putting other elements into another crystal's structure, and relaxing or resizing it with learned potentials"}, "ground_state": {"method": "r²SCAN", "program": "dft", "energy_above_hull_meV_per_atom": 0, "magnetic_order": "ferromagnetic", "kind_of_order_is_decided_in_this_method": false}, "notes_on_the_results": {"notes": ["The parameters are for atoms at rest. Velocities are for the γ ray of 73 keV. The splitting has the sign of eQVzz, for the ground level's tabulated quadrupole moment Q of +751 mb (Stone, IAEA, INDC(NDS)-0833, 2021).", "At Ir the calculation gives a contact hyperfine field of −50.7 T, counted as positive along the crystal's net spin moment.", "By Löwdin's projections in the DFT code, Ir's d orbitals hold 6.86 electrons, and dxy + dx²−y² − (dxz + dyz)/2 − dz² is +0.18, with z along the axis of Vzz. These counts move charge from anions to cations, so they compare only between sites with like neighbours, and to about 0.03 electron. A positive imbalance makes Vzz more positive, but uneven p orbitals, which aren't counted, often outweigh it.", "The isomer shift is against Ir metal, from the density at the nucleus by a straight line that is fitted to the measured shifts of 7 sites. So few sites make the known error itself unsure, and five of them are complex ions, which we calculated in salts of our own choice.", "The remaining notes are on the crystal's structure and ground state.", "The magnetic order is undecided, since the lowest states are too close to rank with confidence.", "The Rh and Ir ions lie on a symmetry axis and, by a rough count from the net moment, may have their d level partly filled. Uniform strains that split it led to no clearly lower state, but no run started from a Jahn–Teller distortion that alternates from ion to ion. So r²SCAN could have missed a gap that needs such a distortion, or an order of the orbitals or charges."]}, "run_times": {"this_property": ["r²SCAN single point with electric field gradients (28 atoms, 256 k-points, spin-polarised): 2.7 min on 16 vCPUs (Intel Xeon).", "r²SCAN single point with electric field gradients on a coarser k-mesh as a check (28 atoms, 128 k-points, spin-polarised): 3.3 min on 4 vCPUs (Intel Xeon).", "r²SCAN single point (28 atoms, 392 k-points, spin-polarised): 4.7 min on 16 vCPUs (AMD EPYC).", "Together these used 2.2 vCPU-hours."]}}